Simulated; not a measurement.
{"formula": "TlPbCrCl6", "space_group": "P312", "property": "Bader charges", "method": {"name": "r²SCAN+U+rVV10 (U = 1 eV on Cr), with Bader's analysis of the density", "program": "our DFT code", "known_error": "In our tests on over 100 crystals, our DFT code's and VASP's mean charges of an element differed by 0.01 e in the median, and by about 0.3 e at most, in perchlorates, where our DFT code's match a calculation with all the electrons."}, "notes": ["A Bader charge is not an oxidation state: in a salt it's usually smaller, and in an alloy it also counts how the atoms share the space.", "Our own script averages the atoms' charges, and gives any maximum of the density on a bond between two like atoms of a non-metal or metalloid to those atoms.", "The values leave out spin–orbit coupling.", "The remaining notes are on the crystal's structure and ground state.", "In our tests on five chlorides and bromides, the gap in r²SCAN with a U was up to 1.5 eV too narrow.", "r²SCAN+U+rVV10 can choose the wrong magnetic order, or give one to a crystal that really has none."], "values": {"mean_charges_e": {"Tl": 0.8, "Pb": 1.34, "Cr": 1.67, "Cl": -0.64}, "mean_basin_volumes_Å3": {"Tl": 32.6, "Pb": 24.8, "Cr": 9.2, "Cl": 31.8}}, "structure": {"cell": {"a": 6.957, "c": 6.369}, "sites": [["Tl", "1a", 0, 0, 0], ["Pb", "1d", "1/3", "2/3", 0.5], ["Cr", "1f", "2/3", "1/3", 0.5], ["Cl", "6l", 0.3951, 0.0551, 0.7193]], "relaxed_in": "r²SCAN+U+rVV10 (U = 1 eV on Cr)", "starting_structure": "a calculated one from the Alexandria database"}, "ground_state": {"method": "r²SCAN+U+rVV10", "program": "our DFT code", "energy_above_hull_meV_per_atom": 78, "magnetic_order": "antiferromagnetic"}, "notes_on_the_results": {"notes": ["The basins leave out 4% of the cell, where the density is under 0.001 electrons per bohr³."]}, "run_times": {"this_property": ["Our DFT code, r²SCAN+U+rVV10 single point with Bader charges (18 atoms, 96 k-points, spin-polarised): 36 s on 16 vCPUs (AMD EPYC)."]}}